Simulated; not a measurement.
{"formula": "CuMoO4", "space_group": "P-1", "property": "lattice thermal conductivity", "of": {"temperature_K": 600}, "method": {"name": "the phonons' Boltzmann equation with three-phonon, four-phonon and isotope scattering but none by spins, and wave-like tunnelling between branches, on forces from r²SCAN", "program": "The DFT code, phono3py 4.13 and FourPhonon 1.3, with our own scripts for the force constants", "known_error": "In our test of r²SCAN near 300 K on 7 crystals with such strongly damped phonons, it was typically a factor of 1.4 from the measured value, and mostly too low. None of those was a metal or a magnet, or held hydrogen."}, "notes": ["The conductivity is a mean over directions, for the perfect lattice as it is at 0 K, whether or not that survives to this temperature.", "The force constants were fitted to the forces in 142 randomly displaced supercells, with Born charges found by perturbation theory with PBEsol+U, on the crystal as relaxed in that, with a U of 7 eV on Cu and 4.38 eV on Mo.", "The forces are those of the antiferromagnetic state that was calculated, at 0 K. Heat that the spins carry is left out, and so is their scattering of phonons. That scattering would lower the lattice's part, above all where the spins are disordered. In our test at 300 K, MnF₂, MnO and MnTe, and NiO and Fe₂O₃ with a U, came out at 0.7 to 1.4 times their measured conductivities, but Cr₂O₃ at 3.4 times.", "The strongest bonds set the cubic forces' share, which says little of a loosely held atom.", "The carriers' medians are weighted by the heat that each mode carries, and that of the free path needn't be the product of the other two. These medians follow whichever modes still carry the heat, so more scattering can raise them.", "The carriers' speed along a direction is only its part that way, and the figures that name no direction are of the mean.", "Branches are counted from the lowest at each wavevector.", "The phonons' mesh has 175 wavevectors, and a listed mode's share of the heat is that of all its equivalent wavevectors together. The modes nearest Γ also stand for the longer waves that the mesh misses, so their shares, and those of the lowest frequencies, depend on the mesh. The four-phonon rates are sampled at random, so the lifetime and share of a mode that is scattered mostly that way can be far off.", "Tunnelling between branches is in the conductivity, and is left out of the shares of the heat and of the medians.", "An element's sites are numbered in the order in which the structure lists them.", "The heat capacity and the diffusivity too are the vibrations' alone.", "Wavevectors q are in the reciprocal axes of the conventional cell.", "The remaining notes are on the crystal's structure and ground state.", "A real form can lie above another if it is made at high pressure or temperature. DFT can also misrank two forms, as r²SCAN puts rutile above anatase, and hcp Co above bcc.", "r²SCAN can choose the wrong magnetic order, or give one to a crystal that really has none."], "caution": "Some of these results are doubtful; see the notes after them.", "structure": {"cell": {"a": 6.279, "b": 8.024, "c": 9.734, "alpha": 103.87, "beta": 103.17, "gamma": 94.8}, "sites": [["Cu", "2i", 0.0722, 0.4723, 0.1669], ["Cu", "2i", 0.2171, 0.2353, 0.9349], ["Cu", "2i", 0.4049, 0.8044, 0.4949], ["Mo", "2i", 0.0833, 0.1211, 0.3893], ["Mo", "2i", 0.2859, 0.8773, 0.1493], ["Mo", "2i", 0.4334, 0.4603, 0.7249], ["O", "2i", 0.0044, 0.074, 0.7727], ["O", "2i", 0.0436, 0.2835, 0.3065], ["O", "2i", 0.0611, 0.7042, 0.0219], ["O", "2i", 0.1386, 0.8917, 0.5251], ["O", "2i", 0.1979, 0.4545, 0.7957], ["O", "2i", 0.2933, 0.024, 0.0496], ["O", "2i", 0.2912, 0.657, 0.3018], ["O", "2i", 0.3191, 0.2438, 0.5582], ["O", "2i", 0.3459, 0.412, 0.1147], ["O", "2i", 0.3748, 0.0314, 0.344], ["O", "2i", 0.3955, 0.6025, 0.6195], ["O", "2i", 0.4731, 0.2225, 0.8601]], "relaxed_in": "r²SCAN", "starting_structure": "a measured one from the Crystallography Open Database"}, "values": {"conductivity_W_per_m_K": 1.7, "conductivity_by_axis_W_per_m_K": {"a": 2.1, "b": 1.2, "c": 1.5}, "principal_conductivities_W_per_m_K": [0.81, 2.1, 2.2], "isotopically_pure_conductivity_W_per_m_K": 1.7, "conductivity_in_100_nm_grains_W_per_m_K": 1.6, "conductivity_by_axis_within_one_100_nm_grain_W_per_m_K": {"a": 1.9, "b": 1.1, "c": 1.3}, "frequency_below_which_heat_is_carried_in_100_nm_grains_cm-1": {"50%": 53, "90%": 310}, "percent_of_heat_by_the_lowest_three_branches_in_100_nm_grains": 67, "lattice_thermal_diffusivity_mm2_per_s": 0.58, "isochoric_heat_capacity_MJ_per_m3_K": 2.98, "heat_carriers": {"median_free_path_nm": 12, "median_speed_km_per_s": 2.7, "median_lifetime_ps": 3.6, "percent_of_heat_capacity_that_carries_half_the_heat": 0.43}, "heat_carriers_along_the_best_direction": {"median_speed_km_per_s": 2.0, "median_lifetime_ps": 3.5, "percent_of_heat_capacity_that_carries_half_the_heat": 0.32}, "heat_carriers_along_the_worst_direction": {"median_speed_km_per_s": 1.7, "median_lifetime_ps": 3.3, "percent_of_heat_capacity_that_carries_half_the_heat": 0.25}, "frequency_below_which_heat_is_carried_cm-1": {"50%": 51, "90%": 283}, "percent_of_heat_by_frequency_cm-1": {"0 to 100": 79, "100 to 200": 6, "200 to 300": 6, "300 to 400": 2, "400 to 500": 1, "500 to 600": 1, "over 600": 5}, "percent_of_heat_by_branch": {"1": 20, "2": 35, "3": 17, "4": 3, "5": 1, "6": 1, "7 to 108": 23}, "modes_that_carry_the_most_heat": [{"branch": 2, "at": "q = (1/7, 0, −1/5)", "equivalent_wavevectors": 2, "frequency_cm-1": 28, "speed_km_per_s": 3.3, "lifetime_ps": 22, "percent_of_heat": 4.5}, {"branch": 3, "at": "q = (0, 0, 1/5)", "equivalent_wavevectors": 2, "frequency_cm-1": 47, "speed_km_per_s": 6.9, "lifetime_ps": 4.4, "percent_of_heat": 3.5}, {"branch": 3, "at": "q = (0, 1/5, 0)", "equivalent_wavevectors": 2, "frequency_cm-1": 49, "speed_km_per_s": 6.6, "lifetime_ps": 3.6, "percent_of_heat": 3.4}, {"branch": 2, "at": "q = (1/7, −1/5, 0)", "equivalent_wavevectors": 2, "frequency_cm-1": 30, "speed_km_per_s": 3.2, "lifetime_ps": 17, "percent_of_heat": 3.2}, {"branch": 2, "at": "q = (0, 0, 1/5)", "equivalent_wavevectors": 2, "frequency_cm-1": 22, "speed_km_per_s": 3.2, "lifetime_ps": 18, "percent_of_heat": 3.2}, {"branch": 3, "at": "q = (1/7, 0, 0)", "equivalent_wavevectors": 2, "frequency_cm-1": 52, "speed_km_per_s": 6.3, "lifetime_ps": 4.0, "percent_of_heat": 3.0}, {"branch": 2, "at": "q = (1/7, 0, 0)", "equivalent_wavevectors": 2, "frequency_cm-1": 29, "speed_km_per_s": 3.8, "lifetime_ps": 9.8, "percent_of_heat": 2.7}, {"branch": 1, "at": "q = (1/7, 0, 0)", "equivalent_wavevectors": 2, "frequency_cm-1": 19, "speed_km_per_s": 2.5, "lifetime_ps": 22, "percent_of_heat": 2.5}], "heat_capacity_weighted_anharmonic_linewidth_percent_of_frequency": 6.9, "that_linewidth_without_four_phonon_scattering_percent": 4.1, "cubic_forces_at_classical_thermal_displacements_percent_of_harmonic": 22, "four_phonon_percent_of_heat_carrying_phonons_scattering": 27, "tunnelling_percent_of_conductivity": 44}, "ground_state": {"method": "r²SCAN", "program": "dft", "energy_above_hull_meV_per_atom": 16, "magnetic_order": "antiferromagnetic", "kind_of_order_is_decided_in_this_method": false}, "notes_on_the_results": {"notes": ["The direction of the lowest principal value lies 31° from b.", "The conductivity would be 27% higher without four-phonon scattering, and unchanged in the relaxation-time approximation.", "Our own correction for the longest sound waves, which phono3py's mesh samples poorly, gives 10% of the conductivity.", "The grains' walls are taken to scatter every phonon. The conductivity in grains includes 0.75 W/(m K) of tunnelling, which was calculated again with the walls' scattering added to the modes' widths. The values by axis within one grain include tunnelling.", "Tunnelling isn't calculated again for the mean values without four-phonon scattering and with one isotope of each element, but is held at 0.75 W/(m K).", "By the fitted force constants, the lowest optical mode at Γ is 61 cm⁻¹, with 42% of its kinetic energy on Mo (16% on Mo3 and 14% on Mo1), 38% on O and 21% on Cu; and the lowest mode of the waves that double the cell, at q = (0, 1/2, 1/2), is 35 cm⁻¹, with 44% of its kinetic energy on Mo (15% on Mo3 and 15% on Mo1), 28% on Cu and 28% on O. Under 40 cm⁻¹ the fit can be off by tens of cm⁻¹, and can hide a weak instability. A mode can be low because its atoms are heavy, so these shares needn't show which atom is held most loosely.", "At 600 K its phonons are strongly damped. Heat then also shifts their frequencies, which is left out, and can change the value by a third or more.", "A separate calculation of its harmonic spectrum, by frozen waves, found no imaginary mode at its own wavevectors.", "The remaining notes are on the crystal's structure and ground state.", "The crystal lies 16 meV per atom above another structure of this formula, a measured one (COD 1535336) in space group P-1 too but with its atoms arranged differently.", "The magnetic order is undecided, since the lowest states are too close to rank with confidence.", "The gap depends on the order: in r²SCAN and on the same k-points, another state, with a net moment of 0.3 μB per formula unit, has a gap that is 0.06 eV narrower.", "Without a U, the gap in r²SCAN of a compound with moments on an open d shell can be several times too narrow."]}, "run_times": {"this_property": ["Drawing of randomly displaced supercells: 10 s on 4 vCPUs (AMD EPYC).", "r²SCAN single point, 146 runs (spin-polarised): from 30 s (144 atoms, 4 k-points) to 3.6 min (180 atoms, 9 k-points) on 16 vCPUs, summing to 3.5 h.", "PBEsol+U single point, 3 runs (36 atoms, spin-polarised): from 23 s (24 k-points) to 89 s (96 k-points) on 16 vCPUs (AMD EPYC), summing to 2.3 min.", "PBEsol+U search for the lowest filling of the orbitals (36 atoms, 6 k-points, spin-polarised, light settings): 87 s on 4 vCPUs (AMD EPYC).", "PBEsol+U relaxation (36 atoms, 24 k-points, spin-polarised, 7 steps): 61 s on 16 vCPUs (AMD EPYC).", "PBEsol+U single point with band energies, 2 runs (36 atoms, 96 k-points, spin-polarised): 1.9 min (bands at 51 k-points) and 2.7 min (bands at 116 k-points) on 16 vCPUs (AMD EPYC).", "PBEsol+U DFPT permittivity and Born charges with their ground state (36 atoms, 45 k-points, further k-points of its own for the field's response, spin-polarised): 7.1 min on 16 vCPUs (AMD EPYC).", "phono3py and FourPhonon, phonon Boltzmann transport with three-phonon scattering and randomly sampled four-phonon processes, after a fit of force constants to given forces (36 atoms, 175 three-phonon q-points): 45 min on 32 vCPUs (AMD EPYC).", "Together these used 84 vCPU-hours."]}}